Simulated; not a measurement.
{"formula": "NaVO(AsO4)", "space_group": "P2_1/c", "property": "band gap", "method": {"name": "HSE06, without phonons or spin–orbit coupling", "program": "dft", "known_error": "In our tests on seven magnetic oxides of Ti or V, HSE06's gap was 0.9 to 2.2 eV wider than the measured one."}, "notes": ["Excitations within a partly filled d shell can absorb light far below this gap.", "Coordinates of k are in the reciprocal axes of the conventional cell.", "The remaining notes are on the crystal's structure and ground state.", "r²SCAN+U can choose the wrong magnetic order, or give one to a crystal that really has none.", "A U can give moments to a compound with one d electron that really has none, as it does the metal SrVO₃, and VO₂, whose ions really pair."], "structure": {"cell": {"a": 6.66, "b": 8.72, "c": 7.157, "beta": 114.79}, "sites": [["Na", "4e", 0.2406, 0.081, 0.2244], ["V", "4e", 0.2568, 0.7385, 0.9756], ["As", "4e", 0.2487, 0.0642, 0.7472], ["O", "4e", 0.0509, 0.176, 0.5746], ["O", "4e", 0.1501, 0.5449, 0.3864], ["O", "4e", 0.2475, 0.6863, 0.7506], ["O", "4e", 0.3692, 0.543, 0.1256], ["O", "4e", 0.4309, 0.1911, 0.9075]], "relaxed_in": "r²SCAN+U (U = 1 eV on V)", "starting_structure": "a calculated one from the Materials Project"}, "values": {"band_gap_eV": 3.2, "gap_type": "direct", "valence_top_at": "zone-boundary point k = (0, 0.5, 0)", "conduction_bottom_at": "zone-boundary point k = (0, 0.5, 0)", "least_direct_gap_eV": 3.2, "sizes_of_the_largest_moments_within_atomic_spheres_μB": {"V": 0.73}}, "ground_state": {"method": "r²SCAN+U", "program": "dft", "energy_above_hull_meV_per_atom": 0, "band_gap_eV": 1.61, "magnetic_order": "antiferromagnetic"}, "notes_on_the_results": {"notes": ["The conduction bands are as low at Γ, to within 0.01 eV."]}, "run_times": {"this_property": ["HSE06 single point with band energies (32 atoms, 24 k-points, bands at 5 k-points, spin-polarised): 91 s on 16 vCPUs (AMD EPYC)."]}}